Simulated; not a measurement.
{"formula": "PtHI", "space_group": "Ama2", "property": "electric field gradients and quadrupole couplings", "method": {"name": "r²SCAN+rVV10", "program": "dft", "known_error": "In our tests on 74 crystals, 83 quadrupole couplings of various elements lay typically 10% from the measured ones, and within 25% four times in five, though small ones can be far off."}, "notes": ["The gradients are for atoms at rest. Vzz is the tensor's principal value of largest size. A coupling is the size of eQVzz/h, for the isotope's tabulated quadrupole moment Q (Stone, IAEA, INDC(NDS)-0833, 2021).", "Spin–orbit coupling is left out, which can move the gradients at and beside Pt and I. In our tests it moved some heavy elements' by next to nothing, and Bi's in Bi₂Se₃ by over half.", "Our tests had no ²H.", "The remaining notes are on the crystal's structure and ground state.", "In our tests on compounds of Rh, Ir, Pd, Pt or Au with oxygen or a halogen, the gap in r²SCAN+rVV10 was typically 30 to 50% narrower than HSE06's, which may itself be too wide.", "With spin–orbit coupling a gap in r²SCAN+rVV10 is usually too narrow, so it needn't be nearer the real one than the gap without."], "values": {"sites": {"Pt": {"Vzz_1e21_V_per_m2": null}, "H": {"Vzz_1e21_V_per_m2": -0.76, "asymmetry": 0.56, "isotope": "2H", "quadrupole_coupling_size_MHz": 0.053, "highest_NQR_line_MHz": 0.047}, "I": {"Vzz_1e21_V_per_m2": -54.2, "asymmetry": 0.38, "Vzz_axis": "at 89° to its shortest bond (to Pt)", "isotope": "127I", "quadrupole_coupling_size_MHz": 902, "highest_NQR_line_MHz": 263}}}, "structure": {"cell": {"a": 3.914, "b": 15.918, "c": 4.11}, "sites": [["Pt", "4b", 0.25, 0.0578, 0], ["H", "4a", 0, 0, 0.2522], ["I", "4b", 0.25, 0.3405, 0.3353]], "relaxed_in": "r²SCAN+rVV10", "starting_structure": "a calculated one from the Open Quantum Materials Database"}, "ground_state": {"method": "r²SCAN+rVV10", "program": "dft", "energy_above_hull_meV_per_atom": 13, "magnetic_order": "none"}, "notes_on_the_results": {"notes": ["In 10²¹ V/m², Vzz comes out as +7.51 (asymmetry 0.28) at Pt. That isn't given as a value, since it's what is left of large parts that cancel, on which our codes have disagreed.", "By Löwdin's projections, I's p orbital along the axis of Vzz holds 1.95 electrons, and the two across it 1.59 each on average. These counts move charge from anions to cations, so they compare only between sites with like neighbours, and to about 0.03 electron. In our tests such counts followed large changes of a gradient, but not always those of about 10%.", "The remaining notes are on the crystal's structure and ground state.", "The crystal's relaxation began in space group Pm with 6 atoms in the primitive cell, and ended within 0.03 Å of the higher symmetry of space group Ama2."]}, "run_times": {"this_property": ["r²SCAN+rVV10 single point with electric field gradients (6 atoms, 324 k-points): 17 s on 4 vCPUs (AMD EPYC).", "r²SCAN+rVV10 single point (6 atoms, 324 k-points): 23 s on 4 vCPUs (AMD EPYC).", "Together these used 2.7 vCPU-minutes."]}}